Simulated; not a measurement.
{"step": "RhCl(PF3)2* + Zn* → Rh(PF3)2* + ZnCl*", "face": "Rh(111)", "about": "Part of a network of reactions for the thermal atomic layer deposition of Rh on itself. The slab was cut from the crystal at rev-vdW-DF2's lattice (a = 3.811 Å), and is 6.6 Å thick, with its lowest 50% of atoms held. In rev-vdW-DF2's tests of this slab with Cl, CO and an adatom, a finer k-mesh than the energies' moved an energy of adsorption by up to 0.01 eV (0.6%), a wider cell (where the site was the same) by 0.04 eV (2.1%), and more held layers by 0.06 eV (3.0%), where the percentages are of those energies' mean size. The clean slab has no moment in rev-vdW-DF2, but r²SCAN+rVV10 has a magnetic state that is 3 meV an atom lower, which isn't used.", "method": "Plane-wave PAW DFT in our DFT code. rev-vdW-DF2 made the structures and vibrations, from starts that learned potentials proposed, and r²SCAN+rVV10, optB88-vdW and RPBE are single points on those structures. optB88-vdW is close kin to rev-vdW-DF2, so their agreement shows little, and RPBE has no dispersion, so it binds large fragments too weakly. A star marks what is adsorbed. Each fragment is alone in its cell on a clean face, where a film that grows is crowded and rough. Energies are electronic, with no zero-point energy unless they say so. The slab is Rh100, with its lowest 50 atoms held, in a cell of 1.57 nm² by 25 Å, with a dipole correction. Its k-mesh is 2×2 shifted for structures and 3×3 for energies, which are extrapolated from a Gaussian smearing of 0.2 eV. Each energy had a search for lower electronic states. rev-vdW-DF2's also tested for a magnet, and the other methods have spin only where it found one. Wavenumbers are with the slab held still, so by the reduced mass the stretch of a bond to one of its atoms is too low, by up to about half where that atom is much the lighter. Reactants and products are each at their lowest found, and apart, from runs that aren't among those timed here. For a metal complex that any cycle doses, a whole silane, H2, O2, O3 and N2O, that is only among the forms in which it lands from the gas. Atoms count as bonded within 1.22 times the sum of their covalent radii plus 0.1 Å, and hollows of different stacking aren't told apart.", "search": "The learned potential PET-MAD began 18 scans and 40 guesses with the bonds half made, and refined the lowest, which it also tried at 24 other places. Another learned potential climbed from 32 copies of the lowest tops. DFT tried 3 of the lowest paths, and a lower one may exist. Moves between sites and conformers are taken to be faster than the step. One calculator jumped between all these structures, which is the likely cause of any warning on its trajectory's energy.", "known_errors": ["Against 15 barriers of small molecules on Ru, Rh, Ir and NiAl, derived from measurements (three are those of functionals that match molecular beams, one of them RPBE), the mean absolute error was 0.41 eV (46% of the mean size) in rev-vdW-DF2, 0.50 (55%) in r²SCAN+rVV10, 0.35 (39%) in optB88-vdW and 0.16 (18%) in RPBE. On average rev-vdW-DF2 put the 7 from the gas 0.56 eV (77%) too low, the 5 splittings on the surface 0.29 eV (31%) too low and the 3 recombinations 0.28 eV (22%) too high. In rev-vdW-DF2, 29 differences between them of over 0.2 eV (0.87 on average) were 58% off, and 86% had the right sign. So rev-vdW-DF2 missed our pass mark (0.2 eV and 25%, with differences under 50% off and 85% right in sign). RPBE met it. Trends between faces are barely tested. No measured case had a halogen, a precursor or a large ligand, or was on Mo or a silicide.", "In all 26 whole reactions that were checked against tabulated enthalpies (of metal halides, carbonyls and RuO₄), all four methods put the way from the gaseous precursor to the film too far uphill, by a mean 1.6 to 1.9 eV a molecule (47% to 57% of the mean size). Their spread doesn't show this error, and how it's shared among the steps is unknown.", "A random 162 steps were searched again on PET-MAD alone, about three times as hard and from another seed. In rev-vdW-DF2 its top was over 0.1 eV lower (about 14% of a typical barrier) in 24, and that much higher in 11. Only 10 of the lower ones were converged saddles that lead to the products, and those were at most 0.5 eV lower.", "As a test of the program alone, VASP made r²SCAN+rVV10 single points on the same structures for 1099 steps of smaller fragments without spin. Its barriers differed from our DFT code's by a mean 0.004 eV (0.6% of their mean size), and by at most 0.03."], "outcome": "The top is a saddle that was converged on DFT's forces, with a negative curvature along its mode. DFT relaxations from its two sides gave the structures before and after it. Those could stop at 0.05 eV/Å, so either may be a shelf and no true minimum. It's the highest point of a path of several stages, not all of which DFT followed.", "top_above_the_reactants_eV": {"rev-vdW-DF2": 0.07, "r²SCAN+rVV10": 0.19, "optB88-vdW": 0.03, "RPBE": -0.06, "range": "0.25 eV, of values near zero (0.16 eV without RPBE)"}, "reaction_energy_eV": {"rev-vdW-DF2": 0.18, "r²SCAN+rVV10": 0.25, "optB88-vdW": 0.13, "RPBE": -0.56, "range": "0.81 eV, 289% of their mean size (0.12 eV without RPBE)", "signs": "differ, but only by RPBE's"}, "rates": {"about": "By transition-state theory, at kT/h over the highest in free energy of the top and the two sides, with no tunnelling, diffusion or count of equivalent paths. Where two fragments meet, a constant is per site, and is to be multiplied by both coverages. The adsorbate's atoms vibrate harmonically on a rigid slab, with imaginary modes and those under 50 cm⁻¹ raised to that, which understates the entropy of what is loosely bound.", "°C": [200, 300, 400], "forward": {"rev-vdW-DF2_zero_point_change_to_the_top_eV": 0.0, "rev-vdW-DF2_prefactor_over_the_top_at_300_°C_per_s": "4.8e+12", "log10_rate_constant_per_s": {"rev-vdW-DF2": [12.0, 12.1, 12.2], "r²SCAN+rVV10": [10.7, 11.1, 11.3], "optB88-vdW": [12.4, 12.4, 12.5], "RPBE": [13.0, 13.1, 13.1], "range": [2.3, 2.0, 1.8], "range_without_RPBE": [1.7, 1.3, 1.2]}}, "backward": {"rev-vdW-DF2_zero_point_change_to_the_top_eV": -0.01, "rev-vdW-DF2_prefactor_over_the_top_at_300_°C_per_s": "2.4e+11", "log10_rate_constant_per_s": {"rev-vdW-DF2": [12.6, 12.4, 12.2], "r²SCAN+rVV10": [12.1, 11.9, 11.9], "optB88-vdW": [12.5, 12.3, 12.2], "RPBE": [5.8, 6.9, 7.7], "range": [6.8, 5.5, 4.5], "range_without_RPBE": [0.5, 0.5, 0.3]}}}, "in_rev-vdW-DF2": {"apart": {"RhCl(PF3)2*": "Rh to 3 Rh; Cl to 1 Rh; P to 1 Rh", "Zn*": "Zn to 3 Rh", "Rh(PF3)2*": "Rh to 3 Rh", "ZnCl*": "Zn to 3 Rh"}, "along_the_path": {"before": {"eV_against_the_top_on_the_structures_mesh": -0.11, "parting_Rh1–Cl2_Å": 2.52, "forming_Cl2–Zn11_Å": 4.16, "bonded": "Rh to 3 Rh; Cl to 1 Rh; Zn to 3 Rh"}, "top": {"eV_against_the_top_on_the_structures_mesh": 0.0, "parting_Rh1–Cl2_Å": 2.53, "forming_Cl2–Zn11_Å": 3.49, "bonded": "Rh to 3 Rh; Cl to 1 Rh; Zn to 3 Rh"}, "after": {"eV_against_the_top_on_the_structures_mesh": -0.21, "parting_Rh1–Cl2_Å": 2.65, "forming_Cl2–Zn11_Å": 2.7, "bonded": "Rh to 3 Rh; Cl to 1 Rh; Zn to 3 Rh"}}, "at_the_top": {"bonds_to_the_slab_Å": {"Rh1–Rh(s)": [2.59, 2.62, 2.69], "Cl2–Rh(s)": [2.37], "Zn11–Rh(s)": [2.46, 2.48, 3.03]}, "own_bonds_Å": {"Rh1–Cl2": 2.53, "Rh1–P4": 2.17, "F3–P4": 1.62, "P4–F5": 1.58, "P4–F6": 1.58, "Rh1–P8": 2.19, "F7–P8": 1.58, "P8–F9": 1.58, "P8–F10": 1.58}, "bader_charge_e": 0.01, "bader_charges_e": {"Rh1": -0.01, "Cl2": -0.42, "F3": -0.81, "P4": 2.35, "F5": -0.81, "F6": -0.79, "F7": -0.8, "P8": 2.43, "F9": -0.79, "F10": -0.81, "Zn11": 0.46}, "work_function_eV": {"clean": 5.42, "with_it": 5.38}, "d_band_centre_of_the_bonded_atoms_when_clean_eV": -1.77, "largest_move_of_a_slab_atom_Å": 0.11, "wavenumbers_cm-1": "48i 26 31 34 38 43 65 70 79 83 104 129 173 179 180 181 197 213 229 260 281 331 341 350 359 479 492 692 787 799 805 813 846", "structure_Å": "Rh1 0.00 0.00 2.13; Cl2 2.18 1.25 2.43; F3 1.59 -2.22 3.93; P4 0.13 -1.71 3.45; F5 -0.42 -3.15 3.05; F6 -0.52 -1.68 4.89; F7 -1.12 2.87 3.25; P8 -1.33 1.30 3.29; F9 -1.34 1.15 4.86; F10 -2.90 1.28 3.08; Zn11 3.27 -2.05 2.02; Rh(s) -1.46 -0.91 0.07; Rh(s) 1.25 -0.95 0.04; Rh(s) -0.12 1.46 0.00; Rh(s) 2.59 1.43 0.11; Rh(s) 2.56 -3.31 0.00; Rh(s) 3.98 -0.87 -0.01"}}, "notes": ["Whatever has over nine atoms other than H is in a wider cell than the rest. Each energy is taken against its own cell's clean slab.", "In rev-vdW-DF2, r²SCAN+rVV10, optB88-vdW, RPBE the top lies below the reactants or the products, so the barrier is only the rise to the higher of those."], "run_times": ["a search for a fragment's poses with the learned potential PET-MAD (110 atoms): 782 s on 16 vCPUs (AMD EPYC).", "a search for a step's saddles with the learned potential PET-MAD (111 atoms): 2,231 s on 16 vCPUs (AMD EPYC).", "rev-vdW-DF2 search for a saddle and its ends in our DFT code, with the learned potential PET-MAD choosing the steps, 2 runs (111 atoms): 950 to 1,930 s each on 16 vCPUs (AMD EPYC, Intel Xeon).", "rev-vdW-DF2 relaxation of a slab in our DFT code (100 atoms): 59 s on 16 vCPUs (AMD EPYC).", "rev-vdW-DF2 single point on a slab in our DFT code, with a search for lower electronic states, 3 runs (100 to 111 atoms): 37 to 891 s each on 16 vCPUs (AMD EPYC).", "r²SCAN+rVV10 single point on a slab in our DFT code, with a search for lower electronic states, 2 runs (100 to 111 atoms): 352 to 1,063 s each on 16 vCPUs (AMD EPYC, Intel Xeon).", "optB88-vdW single point on a slab in our DFT code, with a search for lower electronic states, 2 runs (100 to 111 atoms): 75 to 234 s each on 16 vCPUs (AMD EPYC, Intel Xeon).", "RPBE single point on a slab in our DFT code, with a search for lower electronic states, 2 runs (100 to 111 atoms): 57 to 168 s each on 16 vCPUs (AMD EPYC, Intel Xeon).", "searches for saddles and their ends with a learned potential, and not DFT (111 atoms): 8 s on one shared H100.", "rev-vdW-DF2 force constants of an adsorbate by finite differences in our DFT code, 2 runs (111 atoms): 1,140 to 1,469 s each on 16 vCPUs (AMD EPYC)."]}